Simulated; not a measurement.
{"formula": "SnN2I2", "space_group": "C2/m", "property": "refractive index and optical absorption", "method": {"name": "r²SCAN+rVV10 by independent particles, moved to HSE06's gap, without excitons, local fields, phonons or spin–orbit coupling", "program": "dft", "known_error": "In our tests on 54 crystals with direct gaps over 1.2 eV, it missed the refractive index measured below the gap by 3% on average, while Abbe numbers were about a quarter too high, and absorption near the edge was often only half the measured."}, "notes": ["Local fields would lower the index and the absorption most for light polarised perpendicular to its layers. In our tests on four layered semiconductors, that index less the one within the layers was 0.2 to 0.6 too high, so a large birefringence may be half the real one, and a small one many times too small or of the wrong sign. If p, d or f levels of I form a band edge, spin–orbit coupling mixes them, which can brighten a weak or forbidden transition, though not one that parity forbids, and can shrink the spread between polarisations.", "The onsets share the error of HSE06's gap. In our tests on 150 semiconductors to which it gave 1 to 4 eV, HSE06 missed the measured gap by 0.3 eV on average, and was up to about 1 eV too narrow in ionic ones.", "Coordinates of k are in the reciprocal axes of the conventional cell.", "The remaining notes are on the crystal's structure and ground state.", "The gap in r²SCAN+rVV10 is typically 20 to 30% too narrow, by our tests.", "With spin–orbit coupling a gap in r²SCAN+rVV10 is usually too narrow, so it needn't be nearer the real one than the gap without."], "caution": "Some of these results are doubtful; see the notes after them.", "values": {"refractive_index_at_long_wavelengths": 2.28, "electronic_permittivity": 5.19, "refractive_index_at_589_nm": 2.48, "refractive_index_at_589_nm_by_polarisation": {"along c": 2.37, "along b": 2.52, "along a": 2.55}, "birefringence_at_long_wavelengths": 0.131, "birefringence_at_589_nm": 0.18, "abbe_number": 7.6, "onset_of_direct_absorption_at_1_per_μm_eV": 2.99, "onset_above_band_gap_eV": 0.29, "onset_of_direct_absorption_at_10_per_μm_eV": 3.25, "direct_absorption_at_589_nm_per_μm": 0, "efficiency_of_an_ideal_solar_cell_0.5_μm_thick_by_direct_absorption_percent": 4.0}, "structure": {"cell": {"a": 7.693, "b": 4.467, "c": 9.96, "beta": 90.77}, "sites": [["Sn", "2a", 0, 0, 0], ["N", "4i", 0.07, 0, 0.5106], ["I", "4i", 0.3373, 0, 0.1881]], "relaxed_in": "r²SCAN+rVV10", "starting_structure": "a calculated one from the Alexandria database"}, "ground_state": {"method": "r²SCAN+rVV10", "program": "dft", "energy_above_hull_meV_per_atom": 16, "magnetic_order": "none"}, "notes_on_the_results": {"notes": ["Every transition is moved up by 0.37 eV, which makes the least direct gap 2.99 eV, as in HSE06. The band gap in HSE06 is 2.71 eV, and without phonons nothing is absorbed between the two.", "The transition across r²SCAN+rVV10's least direct gap, at the zone-boundary point k = (0, 0, 0.5), is weak: its Kane energy 2|p|²/m is 0.43 eV, as a mean over polarisations. The first transition at that point whose mean Kane energy is 1 eV or more lies 0.73 eV higher.", "Some polarisation reaches 1 per μm at 2.99 eV, and at 3.09 eV all of them do, a spread of 0.10 eV. The first polarisation lies along c and the last along b, 90° apart.", "Up to 10 eV, the mean ε₂, smoothed by 0.1 eV, has 5 peaks, of which the lowest in energy and the most prominent are 7.9 at 4.1 eV, 12 at 4.8 eV, 11 at 5.5 eV and 3.5 at 8.4 eV.", "Sunlight (AM1.5G) offers 3.9 mA/cm² above the band gap of 2.71 eV, of which a film 500 nm thick on a mirror, with no reflection at its front, absorbs 1.8 by direct transitions. With only the radiative loss of a perfect absorber with that gap, a film's efficiency would be 4.0%.", "Spin–orbit coupling, which is left out, narrows the least direct gap by 0.24 eV, and may move the onsets by as much.", "The remaining notes are on the crystal's structure and ground state.", "The crystal's relaxation moved far from the starting structure."]}, "run_times": {"this_property": ["HSE06 single point with band energies (5 atoms, 50 k-points, bands at 3 k-points): 12 s on 16 vCPUs (Intel Xeon).", "r²SCAN+rVV10 single point with independent-particle optics (5 atoms, 120 k-points, 60-point k-mesh for the optics, 59 bands, k·p interpolation between the k-points): 36 s on 4 vCPUs (Intel Xeon).", "r²SCAN+rVV10 single point with independent-particle optics (5 atoms, 120 k-points, 1 k-point for the optics, 13 empty bands): 22 s on 4 vCPUs (Intel Xeon).", "Together these used 7.1 vCPU-minutes."]}}